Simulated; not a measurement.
{"formula": "Zn2O(SO4)", "space_group": "C2/m", "property": "spin–orbit splittings at the band edges", "method": {"name": "r²SCAN with spin–orbit coupling", "program": "dft", "known_error": "In our tests on 11 semiconductors with no atom heavier than tellurium, r²SCAN's split-off energies were typically 5% under the measured ones (in Carrier and Wei, arXiv:cond-mat/0403409), while its gaps are usually too narrow, and its spin splittings have had only one test against measurement (Sakano et al., arXiv:1205.3005)."}, "notes": ["The bands, and so the gap, were made self-consistent with spin–orbit coupling, with no atom moved.", "The crystal has an inversion, which with time reversal keeps every level twofold, so no band's spins are split.", "Coordinates of k are in the reciprocal axes of the conventional cell.", "The remaining notes are on the crystal's structure and ground state.", "The gap in r²SCAN is typically 20 to 30% too narrow, by our tests."], "values": {"r²SCAN_gap_without_the_coupling_eV": 3.96, "r²SCAN_gap_with_the_coupling_eV": 3.96, "valence_top_at": "zone-boundary point k = (1, 0, −0.5)", "conduction_bottom_at": "Γ", "valence_spin_splitting_meV": 0, "valence_spin_splitting_coefficient_α_eV_Å": 0, "conduction_spin_splitting_meV": 0, "conduction_spin_splitting_coefficient_α_eV_Å": 0}, "structure": {"cell": {"a": 9.685, "b": 6.172, "c": 7.626, "beta": 119.27}, "sites": [["Zn", "4e", 0.25, 0.25, 0], ["Zn", "4i", 0.0718, 0, 0.2184], ["S", "4i", 0.3886, 0, 0.6877], ["O", "4i", 0.1539, 0, 0.0294], ["O", "4i", 0.2811, 0, 0.4711], ["O", "4i", 0.3023, 0, 0.8028], ["O", "8j", -0.006, 0.3058, 0.7433]], "relaxed_in": "r²SCAN", "starting_structure": "a calculated one from the Open Quantum Materials Database"}, "ground_state": {"method": "r²SCAN", "program": "dft", "energy_above_hull_meV_per_atom": 14, "magnetic_order": "none"}, "notes_on_the_results": {"notes": ["Without the coupling, neither edge is a threefold level that lies clear of the other bands, so no split-off energy is given."]}, "run_times": {"this_property": ["r²SCAN+SOC single point with band energies (16 atoms, 48 k-points, with a search for the band edges over many further k-points): 12 s on 16 vCPUs (AMD EPYC)."]}}